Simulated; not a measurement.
{"title": "The binding of Al–O pairs in W", "host": {"structure": "body-centred cubic", "space_group": "Im-3m (229)", "sites_in_the_supercell": 108, "its_shortest_side_Å": 13.5}, "method": "Plane-wave PAW DFT in VASP 6.6.1, at 0 K and with no zero-point energy, in one periodic supercell of the ideal crystal. The learned potential PET-MAD proposed starts, and r²SCAN relaxed them. PBEsol and RPBE are single points on those structures, scaled to each one's own volume, and might themselves prefer others. All three share r²SCAN's corrections for a denser k-mesh and for elastic images. Relaxations were at a fixed lattice, at 420 eV on a 2×2×2 Γ-centred mesh. The pairs' began shaken, and any symmetry that they nearly ended with was then made exact. The guests' values are from final single points at 500 eV, on a 3×3×3 Γ-centred mesh, with Gaussian smearing of 0.2 eV extrapolated to none. The denser mesh is 5×5×5 Γ-centred, with r²SCAN's density held, so VASP warns of its stress and forces, which aren't used. The potential relaxed 36 placings of the pair, and r²SCAN 5 of those: the nearest few, and the potential's lowest. So a lower form, or a bound one further apart, can have been missed. Sites are compared without the correction for images, with a replaced atom going to the bulk. No run with a guest had spin.", "definitions": "A binding energy is the total energy of the two lone guests' cells, less that of the pair's cell and the perfect one, so it's positive where they attract. It's corrected for each cell's elastic energy with its periodic images, by point dipoles in an anisotropic continuum, from r²SCAN's stresses and stiffness in all three methods. Each guest is on the site that r²SCAN found lowest for it alone, of those listed as tried, and may shift in a pair. Only the lowest place of each sort is given, and another, such as a second kind of void, can lie within 0.03 eV. The host lacks only the atoms that the guests replace. No further vacancy, antisite or third guest takes part, and nothing precipitates, though any of those may lie far lower. Spins are collinear, with no spin–orbit coupling. A relaxation volume is that by which the free crystal would swell, and a moment is that in the atom's own sphere. A guest's neighbours are the host's atoms up to 0.35 Å beyond its nearest. A lone guest's offset of under 0.1 Å from its site may only be left from a shaken start.", "lab_check": "Pairs of a substitutional and an interstitial guest missed our mark against measurements. For O with Ti, V and Ta in Nb, r²SCAN binds too weakly by 0.19, 0.14 and 0.24 eV (27, 25 and 80%), so its mean error is 37% of their mean binding, where the mark was 30%. The signs and the order are right. Those measurements (Lauf and Altstetter, Acta Metall. 27, 1979) rest on a model of trapping in alloys of a few per cent. No other host, and no interstitial but O, was checked.", "known_errors": "The cell's size is probably the largest error. Going from 108 to 256 atoms moved r²SCAN's binding energy of the closest pair by 0.004 eV (2%) for Al–Al in Cu and 0.005 (10%) for Cu–Cu in Al, but by 0.08 (48%) for Ti–O in Al, whose greatest fell by 0.06 (60%). So one of under about 0.1 eV may be the cell's, even where the methods agree. Relaxing at the coarser settings can leave 0.02 eV, which is 20% of a weak binding of 0.1 eV. In five cases, denser meshes moved r²SCAN's by up to 0.024 eV (at most 14% of a case's largest), and the other two methods', with the shared correction, by up to 0.04 (at most 42%). In two, a higher cutoff with harder datasets moved them by up to 0.008 eV (5%). Those tests moved a lone guest's relaxation volume by up to 1.3 Å³ (20%). A harder search with the same potential, from another seed, found no lower pair in 6 of 6 cases. All these tests were in Al or Cu, but for one of the self-consistent mesh in Mo. Halving the smearing moves a binding energy by 0.005 eV on average (5% of a weak one), and by up to 0.025. No second code has repeated these values.", "host's_volume_per_atom_Å³": {"r²SCAN": 15.98, "PBEsol": 15.73, "RPBE": 16.37}, "lone_guests_in_r²SCAN": {"Al": {"site": "in place of W", "neighbours_Å": "8 W at 2.77", "off_its_site_Å": 0.0, "Bader_charge": 1.58, "relaxation_volume_Å³": -1.7, "principal_elastic_dipoles_eV": [-3.5, -3.5, -3.5]}, "O": {"site": "between the sites", "other_sites_tried_eV_above_it": {"off-centre in a vacancy of W": 0.27}, "neighbours_Å": "4 W at 1.96", "Bader_charge": -1.27, "relaxation_volume_Å³": 9.4, "principal_elastic_dipoles_eV": [18.6, 18.8, 18.8]}}, "pairs": [{"distance_Å": 1.76, "binding_energy_eV": {"r²SCAN": 1.541, "PBEsol": 1.308, "RPBE": 1.282}, "of_which_the_corrections_eV": {"for_images": -0.023, "to_the_densest_mesh": -0.004}, "r²SCAN": {"shared_neighbours": 0, "change_in_relaxation_volume_Å³": -3.6, "host's_largest_move_Å": 0.21, "Al": {"neighbours_Å": "4 W at 2.60, 1 W at 2.79", "off_its_site_Å": 0.39, "Bader_charge": 1.92}, "O": {"neighbours_Å": "1 W at 2.00, 4 W at 2.28", "Bader_charge": -1.46}}}, {"distance_Å": 3.64, "binding_energy_eV": {"r²SCAN": 0.044, "PBEsol": 0.028, "RPBE": 0.033}, "of_which_the_corrections_eV": {"for_images": -0.01, "to_the_densest_mesh": 0.01}, "r²SCAN": {"shared_neighbours": 1, "change_in_relaxation_volume_Å³": 0.1, "host's_largest_move_Å": 0.22, "Al": {"neighbours_Å": "2 W at 2.75, 1 W at 2.76, 1 W at 2.77, 1 W at 2.78, 3 W at 2.79", "off_its_site_Å": 0.03, "Bader_charge": 1.56}, "O": {"neighbours_Å": "2 W at 1.95, 1 W at 1.97, 1 W at 1.98", "Bader_charge": -1.27}}}, {"distance_Å": 4.28, "binding_energy_eV": {"r²SCAN": 0.003, "PBEsol": -0.011, "RPBE": -0.004}, "of_which_the_corrections_eV": {"for_images": -0.011, "to_the_densest_mesh": 0.005}, "r²SCAN": {"shared_neighbours": 1, "change_in_relaxation_volume_Å³": 0.0, "host's_largest_move_Å": 0.21, "Al": {"neighbours_Å": "6 W at 2.77, 2 W at 2.78, 1 W at 3.07", "off_its_site_Å": 0.0, "Bader_charge": 1.59}, "O": {"neighbours_Å": "2 W at 1.96, 2 W at 1.97", "Bader_charge": -1.27}}}, {"distance_Å": 4.78, "binding_energy_eV": {"r²SCAN": 0.266, "PBEsol": 0.195, "RPBE": 0.192}, "of_which_the_corrections_eV": {"for_images": -0.014, "to_the_densest_mesh": -0.015}, "r²SCAN": {"shared_neighbours": 1, "change_in_relaxation_volume_Å³": -0.6, "host's_largest_move_Å": 0.34, "Al": {"neighbours_Å": "2 W at 2.75, 2 W at 2.76, 2 W at 2.78, 2 W at 2.79, 1 W at 2.88, 1 W at 3.09", "off_its_site_Å": 0.05, "Bader_charge": 1.7}, "O": {"neighbours_Å": "1 W at 1.94, 1 W at 1.95, 2 W at 2.04", "Bader_charge": -1.29}}}], "greatest_binding_energy_of_these_eV": {"r²SCAN": 1.541, "PBEsol": 1.308, "RPBE": 1.282}, "the_methods'_agreement": {"the_closest_form": "attracts in r²SCAN, PBEsol and RPBE", "each_method's_lowest_form": "attracts in r²SCAN, PBEsol and RPBE", "methods_that_prefer_another_form_than_r²SCAN's_by_over_0.02_eV": "none"}, "pairing_constant": {"about": "The number of pairs over the product of the lone guests' numbers, all three counted per host atom, in a dilute solution at equilibrium. It's summed over the listed forms that bind, each by its number of orientations, and has no vibrational or magnetic entropy, so it's good only to an order of magnitude at best. It's less sure where a lone guest rattles on its site, as F does in Cu, whose 24 orientations could as well count as one. The guests may not move fast enough to reach it.", "log10_at_100_°C": {"r²SCAN": 20.8, "PBEsol": 17.7, "RPBE": 17.3}, "log10_at_400_°C": {"r²SCAN": 11.5, "PBEsol": 9.8, "RPBE": 9.6}}, "atoms_near_r²SCAN's_lowest_pair_Å": "Al 0.00 0.00 0.00; O 1.76 0.00 0.00; W 3.76 0.00 0.00; W 1.96 1.61 1.61; W 1.96 -1.61 -1.61; W 1.96 -1.61 1.61; W 1.96 1.61 -1.61; W -1.24 -1.62 1.62; W -1.24 1.62 -1.62; W -1.24 1.62 1.62; W -1.24 -1.62 -1.62; W -2.79 0.00 0.00; W 0.36 3.17 0.00; W 0.36 0.00 3.17; W 0.36 -3.17 0.00; W 0.36 0.00 -3.17", "doubts": ["Some of these results are doubtful; see the notes after them."], "notes_on_the_results": {"doubts": ["r²SCAN's binding energy is still +0.27 eV in the farthest form, so further shells, and the guests' periodic images, may matter too."]}, "run_times": ["a reference's energy against its size, by r²SCAN in VASP (1 atoms): 71 s on 32 vCPUs (AMD EPYC).", "a reference's energy against its size, by PBEsol in VASP (1 atoms): 52 s on 32 vCPUs (AMD EPYC).", "a reference's energy against its size, by RPBE in VASP (1 atoms): 59 s on 32 vCPUs (AMD EPYC).", "a relaxation by r²SCAN at the quick settings, in VASP, 12 runs (108 to 109 atoms): 2,432 to 30,895 s each on 32 vCPUs (AMD EPYC, Intel Xeon).", "the strained host, for its stiffness, by r²SCAN in VASP, 6 runs (1 atoms): 265 to 913 s each on 32 vCPUs (AMD EPYC).", "tests of the perfect cell for a distortion and a moment, by r²SCAN in VASP (108 atoms): 14,052 s on 32 vCPUs (AMD EPYC).", "a single point by r²SCAN at the final settings, and on a denser mesh with its density held, in VASP, 8 runs (108 to 109 atoms): 5,138 to 18,752 s each on 32 vCPUs (AMD EPYC, Intel Xeon).", "a search with the learned potential PET-MAD, 6 runs: 47 to 230 s each on 8 vCPUs (AMD EPYC).", "a single point by PBEsol at the final settings, in VASP, 7 runs (108 to 109 atoms): 618 to 2,771 s each on 32 vCPUs (AMD EPYC, Intel Xeon).", "a single point by RPBE at the final settings, in VASP, 7 runs (108 to 109 atoms): 818 to 2,435 s each on 32 vCPUs (AMD EPYC, Intel Xeon)."]}